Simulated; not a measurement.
{"material": "amorphous Si₅₀Mg₂₇Y₂₃ oxide", "nominal_atomic_percent": {"Mg": 10.33, "O": 61.76, "Si": 19.12, "Y": 8.8}, "how_its_cells_were_made": "The learned potential PET-MAD-S 1.6 cooled 6 melts of about 99 atoms (starting temperature 3800 to 4200 K) at 83 to 93 K/ps, with its pressure corrected to DFT's, to 45% of their starting temperature, and then to 300 K in a few ps. VASP, in r²SCAN+rVV10 without spin, then relaxed each glass's atoms and volume at 0 K. Springs kept the hot anions from pairing. So fast a quench leaves more disorder than a real glass has, and the composition may really crystallise or unmix.", "cell": "Number 4 of 6. One cell's values scatter about the glass's.", "atoms_in_the_cell": {"Mg": 10, "O": 60, "Si": 19, "Y": 8}, "structure": {"method": "A learned potential's quench, last relaxed in r²SCAN+rVV10 by our DFT code.", "cubic_cell_side_angstrom": 10.659, "positions_angstrom": {"Mg": [[2.85, 1.25, 3.62], [4.94, 7.82, 10.08], [4.4, 10.27, 7.68], [10.28, 5.5, 10.59], [0.01, 2.87, 9.22], [3.38, 10.08, 1.05], [8.07, 3.67, 5.4], [5.64, 2.43, 2.51], [0.33, 6.69, 4.76], [0.68, 3.52, 5.86]], "O": [[8.76, 5.95, 8.62], [9.49, 10.28, 1.41], [7.64, 7.67, 7.0], [2.48, 5.99, 2.38], [1.3, 8.23, 7.89], [8.24, 0.91, 7.99], [6.9, 0.42, 3.31], [2.39, 6.8, 5.16], [2.1, 3.43, 2.41], [6.89, 7.58, 9.63], [5.32, 6.89, 4.03], [0.38, 4.89, 8.63], [4.56, 1.92, 4.21], [9.32, 3.75, 10.35], [1.61, 6.13, 10.54], [6.71, 3.96, 10.07], [4.34, 4.91, 5.38], [9.95, 1.09, 9.93], [9.07, 3.73, 3.65], [0.07, 8.62, 4.76], [1.79, 3.06, 10.37], [8.28, 9.77, 5.47], [7.09, 8.55, 2.51], [3.11, 1.0, 7.35], [8.16, 5.18, 1.48], [9.45, 9.38, 9.03], [2.77, 8.17, 0.95], [0.31, 1.81, 1.47], [4.56, 9.67, 2.61], [0.01, 5.04, 1.96], [9.54, 4.13, 6.62], [5.69, 0.85, 8.84], [6.69, 3.01, 7.5], [6.25, 5.6, 8.02], [1.29, 10.31, 0.21], [6.03, 0.58, 6.44], [1.98, 2.02, 5.33], [3.35, 6.49, 7.51], [0.83, 10.47, 6.28], [5.95, 9.43, 4.71], [2.87, 1.23, 1.63], [4.11, 6.08, 0.01], [7.83, 1.71, 5.11], [10.25, 6.62, 6.58], [3.59, 8.95, 6.4], [9.93, 7.39, 0.28], [7.66, 2.6, 1.52], [4.47, 3.72, 8.45], [0.67, 2.16, 7.53], [5.46, 4.31, 2.99], [2.31, 4.36, 6.72], [5.44, 1.48, 0.81], [7.53, 10.62, 10.33], [5.16, 9.67, 0.03], [3.67, 8.71, 8.86], [6.94, 5.24, 5.05], [10.57, 0.62, 3.95], [2.21, 10.04, 3.98], [9.18, 6.44, 3.68], [0.97, 4.83, 4.34]], "Si": [[8.79, 0.15, 9.31], [6.08, 9.67, 3.06], [7.11, 0.2, 5.1], [2.83, 6.57, 0.88], [1.42, 4.82, 2.81], [0.72, 10.09, 4.61], [6.01, 4.11, 8.62], [10.64, 0.43, 0.67], [9.9, 5.39, 7.56], [1.62, 1.18, 6.72], [5.53, 5.28, 4.22], [9.18, 5.09, 2.78], [7.93, 3.81, 0.51], [5.91, 0.4, 10.46], [3.04, 5.66, 6.08], [7.36, 6.76, 8.31], [6.74, 1.39, 7.68], [1.86, 2.38, 1.18], [2.88, 8.1, 7.58]], "Y": [[4.08, 2.68, 6.07], [3.7, 8.43, 4.31], [8.93, 1.56, 3.02], [0.96, 8.33, 10.08], [8.22, 8.48, 0.62], [9.81, 8.79, 6.85], [7.42, 7.5, 4.72], [2.65, 4.73, 9.08]]}}, "density": {"method": "The volume that VASP's r²SCAN+rVV10 gave after the learned potential's quench.", "known_error": "It was 4% from the measured density (root mean square) in 45 oxide glasses and dense films.", "g_per_cm3": 3.36}, "thermal_conductivity": {"method": "Calculated by the harmonic theory of Allen and Feldman, in r²SCAN+rVV10 without spin, by our plane-wave PAW DFT code. That relaxed the cell's atoms again at its volume, to 0.003 eV/Å, and found its force constants by perturbation theory, at 500 eV and Γ. They were interpolated to 4×4×4 wavevectors, with the long-ranged forces of the Born charges. A mode's diffusivity sums its couplings to the others by the heat flux, and we gave that sum's delta function a Gaussian's standard deviation of 1.4 meV, which is four spacings of the lower half of the modes. The modes have Bose–Einstein statistics, and the structure is frozen at every temperature. Anharmonicity, the long free paths of sound waves, any electrons' heat and a film's interfaces are left out.", "known_error": "It usually reads low, and it failed its check on films. For about 55 bulk oxide glasses at room temperature, it gave a median 0.8 of the measured value, and 0.65 to 1.1 for eight in ten. About a quarter of those were measured as diffusivities, which we multiplied by our own heat capacities. For 19 oxide and nitride films the median was 0.8 too, but that range was 0.5 to 1.6, and it predicted the changes between one laboratory's films no better than assuming none. In–Zn and In–Ga–Zn oxides read 0.45 to 0.75, and no oxide of Hf or Zr could be checked. Other temperatures are nearly unchecked, and the cold values can be much lower still, as Si₃N₄'s was at 100 K.", "at_300_k_w_per_m_k": 0.866, "along_x_y_and_z_at_300_k_w_per_m_k": [0.853, 0.932, 0.814], "by_temperature_w_per_m_k": {"100 K": 0.429, "150 K": 0.606, "200 K": 0.725, "250 K": 0.807, "300 K": 0.866, "400 K": 0.943, "500 K": 0.989, "600 K": 1.02}}, "dielectric_response": {"method": "Perturbation theory in r²SCAN+rVV10 by our DFT code, on a shifted 2×2×2 mesh, with the ions' part from the harmonic modes at Γ. One soft mode can dominate that part in a cell.", "known_error": "These weren't themselves checked against measurements. In 356 oxide cells both constants were a median 2% above those of a method in VASP, whose static constant erred by about 25% against measured oxides. That one was 1.6 to 1.8 times too high for five of nine films with much La or Zr, and only 0.4 to 0.6 of the four highest measured constants, those of Nb₂O₅, SrTa₂O₆, LaLuO₃ and a bismuth borate.", "electronic_dielectric_constant": 2.81, "static_dielectric_constant": 8.26, "mean_born_charges_e": {"Mg": 2.1, "O": -1.81, "Si": 3.11, "Y": 3.6}}, "run_times": ["r²SCAN+rVV10 relaxation, perturbation theory with a field and Allen–Feldman sums in our DFT code (97 atoms): 404 s on 16 vCPUs (AMD EPYC)."]}